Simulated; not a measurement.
{"formula": "La5ZnGa2", "space_group": "I4/mcm", "property": "orbital make-up of the electronic states", "method": {"name": "r²SCAN, with Löwdin's projections of the states", "program": "our DFT code", "known_error": "In our tests on 61 crystals, our DFT code and VASP agreed within 0.05 eV on a centre and 1 point on a share nine times in ten, but another choice of orbitals often changes a share by 10 to 60% of itself, and typically moves a centre by 0.1 eV, or by 0.3 for an early metal's d and 0.7 for a metal's p."}, "notes": ["Our DFT code projects the states on free atoms' orbitals, made orthogonal by Löwdin's method, and our own script averages over energy, so counts and shares are approximate.", "A shell's centre is the mean energy of the middle 80% of its filled states, over all its element's atoms, and its marks are the means around their 10% and 90% points. Its count includes its share of the bonds, so a formally empty shell has one too.", "In our tests against measurement (in arXiv:1505.05245 and arXiv:2007.11150), r²SCAN put the d states of Zn and Cd 1.6 to 3.2 eV too high.", "Energies are from the Fermi level, and states are counted down to −12 eV, or −17 for La 5d, Zn 3d, Ga 4s and Ga 4p. A shell may have gaps between its marks, so its centre is a mean and needn't be a level. Weight in a distant band can pull a mark far out, and the centre too.", "Densities of states are of both spins, and are converged to about 5%, except beside narrow peaks and in dips. Those at the Fermi level are averaged over about 0.1 eV, so beside a steep edge they take in its tail.", "The rest of the states lies in shells that aren't named, such as most elements' outer s, or in no orbital, as between the atoms. Most metals' empty p shells aren't projected on, so their neighbours' counts and shares take in part of that weight.", "The d shell of La is wide enough to take in part of the neighbours' states, so its weight in the filled states and at the Fermi level can be too high.", "The f shell of La is empty in the free atom, so its count is mixed in from other states, and its weight in the filled states and at the Fermi level depends much on the projection."], "caution": "The crystal's structure or ground state is in some doubt; see the notes after the results.", "values": {"filled_shells": {"La 5d": {"electrons_per_atom": 2.3, "centre_eV": -1.2, "lower_mark_eV": -4.2, "upper_mark_eV": -0.2}, "La 4f": {"electrons_per_atom": 0.1, "centre_eV": -0.77, "lower_mark_eV": -3.1, "upper_mark_eV": -0.1}, "Zn 3d": {"electrons_per_atom": 9.9, "centre_eV": -6.85, "lower_mark_eV": -6.9, "upper_mark_eV": -6.8}, "Ga 4s": {"electrons_per_atom": 1.1, "centre_eV": -5.96, "lower_mark_eV": -7.1, "upper_mark_eV": -4.0}, "Ga 4p": {"electrons_per_atom": 2.1, "centre_eV": -1.44, "lower_mark_eV": -3.9, "upper_mark_eV": -0.4}}, "states_at_the_fermi_level_per_eV_per_atom": 0.91, "mean_states_per_eV_per_atom_in_ranges_from_the_fermi_level": {"−1.5 to 0 eV": 1.03, "−0.3 to 0 eV": 0.88, "0 to 0.3 eV": 1.14, "0 to 1.5 eV": 1.24}, "shares_at_the_fermi_level_percent": {"La 5d": 71, "Ga 4p": 11, "La 4f": 7, "Ga 4s": 1, "the rest": 10}, "states_at_the_fermi_level_per_eV_per_atom_of_its_element": {"La 5d": 1.03, "La 4f": 0.1, "Zn 3d": 0.013, "Ga 4s": 0.029, "Ga 4p": 0.4}}, "structure": {"cell": {"a": 7.974, "c": 15.076}, "sites": [["La", "4c", 0, 0, 0], ["La", "16l", 0.1765, 0.6765, 0.1502], ["Zn", "4a", 0, 0, 0.25], ["Ga", "8h", 0.3863, 0.8863, 0]], "relaxed_in": "r²SCAN", "starting_structure": "a calculated one from the Alexandria database"}, "ground_state": {"method": "r²SCAN", "program": "our DFT code", "energy_above_hull_meV_per_atom": 41, "magnetic_order": "ferromagnetic", "kind_of_order_is_decided_in_this_method": false}, "notes_on_the_results": {"notes": ["Within 1.5 eV of the Fermi level the density of states, per eV and atom and averaged over about 0.1 eV, is highest (1.54) at the upper end of that range. Within 1.5 eV of the Fermi level it is lowest (0.55) at the lower end of that range.", "The remaining notes are on the crystal's structure and ground state.", "Started from a learned potential's guess instead, DFT relaxes the crystal into another form, with space group I4/mcm and 29.32 Å³ per atom, which is 22 meV per atom lower, and which the energy above the hull doesn't count.", "DFT often gives a metal weak moments that the real one lacks, so this one's may not be real."]}, "run_times": {"this_property": ["Our DFT code, r²SCAN single point with density of states, 2 runs (16 atoms, 5×5×5 k-mesh, 10×10×10 k-mesh for the density of states, spin-polarised): 2.1 to 2.4 min each on 16 vCPUs (AMD EPYC)."]}}